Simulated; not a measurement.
{"formula": "SrHg4F10", "space_group": "I4/m", "property": "relaxed structure and formation energy", "method": {"name": "r²SCAN", "program": "our DFT code", "known_error": "On oxides and halides in our tests, it missed measured formation enthalpies by 0.07 eV per atom and volumes by 1% on average. Its competing phases and elements may have used any of our builds. Put on one zero, their energies agreed within 0.13 meV per atom in nine of ten, but about one magnetic run in fifty ended in another state."}, "notes": ["A learned potential took the relaxation's first steps, and DFT finished it. No distortion of lower symmetry was looked for, except any that an order of spins or orbitals brings, so the crystal may be unstable against one.", "The values with spin–orbit coupling rest on a further run, with no atom moved. All the others leave it out. In our tests on six compounds, our DFT code and VASP differed by 0.01 eV per atom on average in the coupling's effect on the formation energy.", "The hull is built from a list of measured and predicted phases of these elements, in the same method. Most of those were relaxed by a learned potential and then loosely by DFT, which in a few left the potential's cell as it was.", "A label such as F1 counts that element's sites, in the structure's order.", "The formation energy is relative to fcc Sr (ferromagnetic in r²SCAN, unlike the real metal; the moments lower that metal by about 8 meV per Sr atom), solid Hg and F₂ molecules.", "Our list of phases has no other structure of this formula, so none was compared.", "The gap of a halide in r²SCAN is typically 25 to 35% too narrow, by our tests.", "With spin–orbit coupling a gap in r²SCAN is usually too narrow, so it needn't be nearer the real one than the gap without."], "structure": {"cell": {"a": 8.848, "c": 5.599}, "sites": [["Sr", "2a", 0, 0, 0], ["Hg", "8h", 0.198, 0.4006, 0], ["F", "4d", 0, 0.5, 0.25], ["F", "16i", 0.1012, 0.2043, 0.2548]], "relaxed_in": "r²SCAN", "before_relaxation": {"source": "a guess, made by putting other elements into another crystal's structure, and relaxing or resizing it with learned potentials", "space_group": "I4/m", "cell": {"a": 8.848, "c": 5.596}, "sites": [["Sr", "2a", 0, 0, 0], ["Hg", "8h", 0.1982, 0.4004, 0], ["F", "4d", 0, 0.5, 0.25], ["F", "16i", 0.1015, 0.2048, 0.2556]]}}, "values": {"formation_energy_eV_per_atom": -2.134, "energy_above_hull_meV_per_atom": 5, "cohesive_energy_eV_per_atom": 2.96, "band_gap_eV": 2.14, "gap_is_direct": true, "least_direct_gap_eV": 2.14, "density_g_per_cm3": 8.18, "volume_Å3_per_atom": 14.61, "magnetic_order": "none", "formation_energy_with_spin_orbit_eV_per_atom": -2.116, "band_gap_with_spin_orbit_eV": 1.81, "least_direct_gap_with_spin_orbit_eV": 1.81, "dimensions_of_bonding": 3, "is_polar": false, "nearest_neighbours_Å": {"Hg–F": 2.4, "Sr–F": 2.47}, "neighbours": {"Sr": "8 F at 2.47 Å [SrF₈ cube]", "Hg": "8 F (2 at 2.40, 4 at 2.41 and 2 at 2.43 Å) [HgF₈ cube]", "F1": "4 Hg at 2.41 Å", "F2": "3 Hg (1 at 2.40, 1 at 2.41 and 1 at 2.43 Å) and 1 Sr at 2.47 Å"}, "shortest_distances_of_other_pairs_Å": {"Hg–Hg": 3.92, "Sr–Hg": 3.95}, "lowest_mixture_of_other_formulas": [{"formula": "HgF2", "space_group": "Fm-3m", "share_of_atoms": 0.8, "formation_energy_eV_per_atom": -1.614, "structure_is_from": "the Materials Project"}, {"formula": "SrF2", "space_group": "Fm-3m", "share_of_atoms": 0.2, "formation_energy_eV_per_atom": -4.24, "structure_is_from": "the Materials Project"}], "energy_above_that_mixture_meV_per_atom": 5}, "notes_on_the_results": {"notes": ["Through its 8 F, Sr shares edges with 12 Hg. Through its 8 F, Hg shares edges with 3 Sr and 9 Hg.", "The relaxed crystal is itself among the listed phases, one built by analogy with a form of Ba₄SrF₁₀.", "No moments survive from a start with parallel spins.", "The band gap is direct, at Γ."]}, "run_times": {"relaxation_and_ground_state": ["The learned potential PET-MAD, first guess at the structure, which DFT may not use (15 atoms): 6 s on 4 vCPUs (Intel Xeon).", "Our DFT code, r²SCAN single point, 2 runs (15 atoms): 4 s (32 k-points) and 6 s (45 k-points, spin-polarised) on 4 vCPUs (AMD EPYC).", "Our DFT code, r²SCAN relaxation (15 atoms, 45 k-points, 5 steps): 8 s on 4 vCPUs (AMD EPYC).", "Our DFT code, r²SCAN relaxation (15 atoms, 180 k-points, 2 steps): 7 s on 16 vCPUs (Intel Xeon).", "Our DFT code, r²SCAN single point with band energies, 2 runs (15 atoms, 45 k-points): 5 s (bands at 3 k-points) and 15 s (bands at 42 k-points) on 4 vCPUs (AMD EPYC).", "Our DFT code, r²SCAN+SOC single point with band energies, 2 runs (15 atoms, 32 k-points): 9 s (with a search for the band edges over many further k-points) and 10 s (bands at 11 k-points) on 16 vCPUs (Intel Xeon).", "Together these used 9.9 vCPU-minutes."]}}